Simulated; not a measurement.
{"property": "core-level binding energies and their shifts (XPS)", "surface": "amorphous Al₂O₃ with 7.2 OH per nm²", "species": "Mo(NtBu)2(NMe2)2 (bis(tert-butylimido)bis(dimethylamido)molybdenum), adsorbed whole. 1 of its N is bonded to 1 Al of the surface. It accepts 1 hydrogen bond. Within the slab 1 Al–O bond opened.", "structure_from": "r²SCAN+rVV10 in our DFT code relaxed it, after a search with a learned potential. It's the lowest structure found in which the adsorbate stays whole, but the search also met a lower product of a reaction. In that functional it lies at -1.74 eV from the clean slab and the free adsorbate.", "series": ["Core levels after adsorption of compounds of Mo on amorphous Al₂O₃ with 7.2 OH per nm², changing the ligands", "Core levels after adsorption of Mo(NtBu)2(NMe2)2 on hydroxylated amorphous oxides, changing the oxide"], "slab": "The slab was cut from a glass that the learned potential PET-MAD-S 1.6 quenched from the melt, and that r²SCAN+rVV10 relaxed to zero stress. Its lower part is held, and carries three split water molecules. That potential placed the water, and annealed the slab, and r²SCAN+rVV10 then chose among several forms. The cell holds 2 copies of that patch, and the counts and areas in its description are for one. Here its cell has 72 Al, 122 O, 58 H, Mo, 12 C and 4 N in all, on 2.22 nm², which makes 0.45 of the added species per nm². This is one patch of 1.1 nm² of one glass, whose sites differ from each other and from other patches'. The clean face is metastable, as a rearranged form of a slab of 111 atoms lies about 1.0 eV lower in r²SCAN+rVV10.", "definition": "A binding energy is the energy that takes one electron out of that atom's core shell, with the other electrons relaxed and the nuclei held, as in the main line of an X-ray photoelectron spectrum (XPS). It counts from the clean face's vacuum level, with the substrate's own lines held where they are on the clean face, as spectra are aligned in practice. A measured spectrum counts from the sample's Fermi level, and so lies several eV lower, so it's the distances between the lines here, the substrate's included, that compare with one. A shift is this line less the other, so that a positive one is a higher binding energy. Its initial-state part is the change in the depth of the shell's Kohn–Sham level without a hole, and its final-state part is the rest, which is negative where the hole is better screened. Satellites, multiplets and vibrations are left out.", "method": "Plane-wave PAW DFT in VASP 6.6.1, in r²SCAN, HSE06 and PBEsol, all on that one structure, with a cutoff of 450 eV, real-space projectors, Gaussian smearing of 0.05 eV, the Γ point, and the Coulomb kernel cut off across the vacuum. The PAW files are Al_GW, O, H, Mo_sv, C and N_GW. Each energy is the difference of two self-consistent total energies, with and without the hole (ΔSCF). The hole is spherical and has no spin, and the rest of the core is frozen. The runs have no spin. The electron leaves the slab. Our own classical correction turns the thin slab, with a hole in every cell, into a thick solid with one hole. It treats the hole as a charge in a layered dielectric (after Komsa and Pasquarello, Phys. Rev. Lett. 110, 095505, 2013), whose permittivity is the slab's own answer to a field in r²SCAN. With a hole the bands' fillings are held, with few or no empty bands, so VASP's warnings of too few bands and of their order are expected. The energy is minimised until a step gains under 3 meV, or for at most 16 steps (twice, if those still gain over 30), in PBEsol from the ground state's orbitals, and then in each other functional from the last one's. That aims at the state which grows out of the ground state, though where the hole pulls an empty level down, electrons can drift into it. Charges are Bader's, from critic2, and count the hole's own. They're only a rough guide to a shift, since a hole makes its atom's basin swell, and the border between two atoms of one element moves easily. So a species' gain of Bader electrons overstates what the hole draws from the slab, most of all where its atom is bonded to the surface. A bond here is a distance within about 0.4 Å of the sum of two covalent radii.", "scale": "", "known_errors": "Our lab check was on OH, water and small molecules on oxides, half of them on TiO₂. r²SCAN missed 14 measured shifts between two lines of one element in one sample by 0.30 eV on average, or 11% of their mean size (HSE06 by 0.31 eV and PBEsol by 0.29 eV), and by 1.1 at most, and had the right sign in 14 of the 14 of 0.2 eV or more. It missed 4 distances between lines of unlike elements by 0.34 eV on average, or 0.16% (HSE06 by 0.26 eV and PBEsol by 0.53 eV), and by 0.5 at most. That met our own marks. It had no case like this one, with such a species on this sort of substrate, so these values' errors may be larger. A transition metal's own line in a compound is less sure: r²SCAN missed 6 measured shifts of Ti, Cr, Fe and Co between gases by 0.45 eV on average, or 18% (HSE06 by 0.30 eV). The scale of Mo and Al is set in a metallic crystal, and carries over to other materials less well. On such scales r²SCAN's binding energies of gases were off from measurements by -0.1 to +0.1 eV for Sn, -1.2 to -0.3 eV for Ti, -1.1 to -0.3 eV for Cr, +0.3 to +0.4 eV for Fe and +0.2 to +0.9 eV for Co (at most 0.3%), and no other element was tested. A distance between such a line and another element's has that error too, and shifts between like compounds should be surer. On the molecules by which we chose the PAW files, r²SCAN's shifts differed on average from those of all-electron PySCF, whose whole core relaxes, by 0.17 eV for Mo (3%; 4 molecules; 0.04 eV in the final-state part alone), 0.04 eV for N (1%; 8 molecules; 0.02 eV in the final-state part alone), 0.05 eV for C (1%; 10 molecules; 0.03 eV in the final-state part alone), 0.15 eV for Al (6%; 6 molecules; 0.09 eV in the final-state part alone) and 0.03 eV for O (2%; 8 molecules; 0.05 eV in the final-state part alone). In tests on a few insulators and semiconductors, a line moved by 0.03 eV on average and 0.16 at most with the holes twice as far apart, at the same coverage (21 holes, in PBEsol); by 0.03 eV on average and 0.10 at most with a thicker slab (9 holes, in PBEsol); by 0.01 eV on average and 0.08 at most with a finer k-mesh (15 holes, in PBEsol); by 0.03 eV on average and 0.13 at most with a cutoff of 600 eV and exact projectors (9 holes, in r²SCAN). Between our thin slabs of one compound, the distance of the substrate's own lines from each other varies by up to about 0.4 eV (0.7 in SrTiO₃). No shift of a surface species from a free molecule was checked against measurements, and such a one also has the error of the face's vacuum level. The lines are for this coverage, and include the field of the species in the other cells. In three PBEsol tests outside metals, a quarter of the coverage moved a line by 0.14 to 0.37 eV, or 14 to 27% of the species' change to the vacuum level. A line also depends on its structure: bonds 0.02 Å shorter moved one molecule's Hf 4f by 0.22 eV.", "substrate": {"about": "Its own lines are of a hole on one atom near the clean slab's middle, which is only 5 Å under its outermost atoms, moved by their initial-state shifts to the mean of that element's atoms there.", "binding_energy_eV": {"Al 2p3/2": {"r²SCAN": 79.2, "HSE06": 79.16, "PBEsol": 78.93}, "O 1s": {"r²SCAN": 536.03, "HSE06": 535.99, "PBEsol": 536.04}}, "standard_deviation_of_those_atoms'_levels_in_r²SCAN_eV": {"Al": 0.38, "O": 0.44}, "electronic_permittivity_in_the_slab's_middle_in_r²SCAN": 2.8, "change_of_the_vacuum_level_from_the_clean_face's_in_r²SCAN_eV": -0.82}, "lines": [{"line": "Mo 3d5/2", "atom": "Mo1", "which_is": "Mo in Mo(NtBu)2(NMe2)2, bonded to 4 N", "atoms_like_it_with_itself": 1, "bond_lengths_ang": {"N": [1.74, 1.77, 1.94, 2.16]}, "height_over_the_clean_face's_outermost_heavy_atom_ang": 1.1, "binding_energy_eV": {"r²SCAN": 235.87, "HSE06": 236.45, "PBEsol": 235.5}, "shifts": [{"from": "free Mo(NtBu)2(NMe2)2's Mo bonded to 4 N", "eV": {"r²SCAN": 0.69, "HSE06": 0.7, "PBEsol": 0.66}, "initial-state_part_in_r²SCAN_eV": 1.37, "final-state_part_in_r²SCAN_eV": -0.68}], "in_r²SCAN": {"bader_charge_without_and_with_the_hole_e": [2.18, 1.83], "species'_gain_of_bader_electrons_with_the_hole": 0.1, "correction_for_the_hole's_images_already_included_eV": 1.96}}, {"line": "N 1s", "atom": "N2", "which_is": "N in Mo(NtBu)2(NMe2)2, bonded to 2 C and Mo, and to Al of the surface", "atoms_like_it_with_itself": 1, "bond_lengths_ang": {"C": [1.49, 1.49], "Mo": [2.16], "surface Al": [2.03]}, "height_over_the_clean_face's_outermost_heavy_atom_ang": 0.3, "binding_energy_eV": {"r²SCAN": 403.99, "HSE06": 404.09, "PBEsol": 404.12}, "shifts": [{"from": "free Mo(NtBu)2(NMe2)2's N bonded to 2 C and Mo", "eV": {"r²SCAN": 0.93, "HSE06": 0.97, "PBEsol": 0.88}, "initial-state_part_in_r²SCAN_eV": 1.44, "final-state_part_in_r²SCAN_eV": -0.51}], "in_r²SCAN": {"bader_charge_without_and_with_the_hole_e": [-1.33, -1.24], "species'_gain_of_bader_electrons_with_the_hole": 0.12, "correction_for_the_hole's_images_already_included_eV": 1.89}}, {"line": "C 1s", "atom": "C3", "which_is": "C in Mo(NtBu)2(NMe2)2, bonded to 3 H and N", "atoms_like_it_with_itself": 4, "bond_lengths_ang": {"H": [1.09, 1.09, 1.1], "N": [1.49]}, "height_over_the_clean_face's_outermost_heavy_atom_ang": 1.1, "binding_energy_eV": {"r²SCAN": 290.68, "HSE06": 290.73, "PBEsol": 290.59}, "shifts": [{"from": "free Mo(NtBu)2(NMe2)2's C bonded to 3 H and N", "eV": {"r²SCAN": -0.09, "HSE06": -0.05, "PBEsol": -0.14}, "initial-state_part_in_r²SCAN_eV": 0.71, "final-state_part_in_r²SCAN_eV": -0.8}], "in_r²SCAN": {"bader_charge_without_and_with_the_hole_e": [0.24, -0.83], "species'_gain_of_bader_electrons_with_the_hole": 0.09, "range_of_the_like_atoms'_initial-state_shifts_from_this_one_eV": [-0.11, 0.31], "correction_for_the_hole's_images_already_included_eV": 1.91}}, {"line": "N 1s", "atom": "N4", "which_is": "N in Mo(NtBu)2(NMe2)2, bonded to 2 C and Mo", "atoms_like_it_with_itself": 1, "bond_lengths_ang": {"C": [1.45, 1.46], "Mo": [1.94]}, "height_over_the_clean_face's_outermost_heavy_atom_ang": 0.3, "binding_energy_eV": {"r²SCAN": 403.62, "HSE06": 403.69, "PBEsol": 403.77}, "shifts": [{"from": "free Mo(NtBu)2(NMe2)2's N bonded to 2 C and Mo", "eV": {"r²SCAN": 0.55, "HSE06": 0.56, "PBEsol": 0.53}, "initial-state_part_in_r²SCAN_eV": 1.39, "final-state_part_in_r²SCAN_eV": -0.84}], "in_r²SCAN": {"bader_charge_without_and_with_the_hole_e": [-1.16, -1.14], "species'_gain_of_bader_electrons_with_the_hole": 0.09, "correction_for_the_hole's_images_already_included_eV": 1.91}}, {"line": "N 1s", "atom": "N5", "which_is": "N in Mo(NtBu)2(NMe2)2, bonded to C and Mo", "atoms_like_it_with_itself": 2, "bond_lengths_ang": {"C": [1.46], "Mo": [1.77]}, "hydrogen_bonds": ["accepted from O, 1.87 Å from the H"], "height_over_the_clean_face's_outermost_heavy_atom_ang": 1.3, "binding_energy_eV": {"r²SCAN": 402.84, "HSE06": 402.96, "PBEsol": 403.01}, "shifts": [{"from": "free Mo(NtBu)2(NMe2)2's N bonded to C and Mo", "eV": {"r²SCAN": 0.77, "HSE06": 0.77, "PBEsol": 0.73}, "initial-state_part_in_r²SCAN_eV": 1.38, "final-state_part_in_r²SCAN_eV": -0.61}], "in_r²SCAN": {"bader_charge_without_and_with_the_hole_e": [-1.12, -1.07], "species'_gain_of_bader_electrons_with_the_hole": 0.1, "range_of_the_like_atoms'_initial-state_shifts_from_this_one_eV": [0.0, 0.11], "correction_for_the_hole's_images_already_included_eV": 1.95}}, {"line": "C 1s", "atom": "C6", "which_is": "C in Mo(NtBu)2(NMe2)2, bonded to N and 3 C", "atoms_like_it_with_itself": 1, "bond_lengths_ang": {"N": [1.46], "C": [1.53, 1.53, 1.54]}, "height_over_the_clean_face's_outermost_heavy_atom_ang": 2.3, "binding_energy_eV": {"r²SCAN": 291.33, "HSE06": 291.45, "PBEsol": 291.41}, "shifts": [{"from": "free Mo(NtBu)2(NMe2)2's C bonded to N and 3 C", "eV": {"r²SCAN": 0.34, "HSE06": 0.35, "PBEsol": 0.29}, "initial-state_part_in_r²SCAN_eV": 0.9, "final-state_part_in_r²SCAN_eV": -0.56}], "in_r²SCAN": {"bader_charge_without_and_with_the_hole_e": [0.41, -0.69], "species'_gain_of_bader_electrons_with_the_hole": 0.07, "correction_for_the_hole's_images_already_included_eV": 2.0}}, {"line": "C 1s", "atom": "C7", "which_is": "C in Mo(NtBu)2(NMe2)2, bonded to N and 3 C", "atoms_like_it_with_itself": 1, "bond_lengths_ang": {"N": [1.44], "C": [1.53, 1.53, 1.54]}, "height_over_the_clean_face's_outermost_heavy_atom_ang": 3.8, "binding_energy_eV": {"r²SCAN": 291.75, "HSE06": 291.88, "PBEsol": 291.82}, "shifts": [{"from": "free Mo(NtBu)2(NMe2)2's C bonded to N and 3 C", "eV": {"r²SCAN": 0.76, "HSE06": 0.78, "PBEsol": 0.71}, "initial-state_part_in_r²SCAN_eV": 1.26, "final-state_part_in_r²SCAN_eV": -0.5}], "in_r²SCAN": {"bader_charge_without_and_with_the_hole_e": [0.46, -0.66], "species'_gain_of_bader_electrons_with_the_hole": 0.08, "correction_for_the_hole's_images_already_included_eV": 2.08}}, {"line": "C 1s", "atom": "C8", "which_is": "C in Mo(NtBu)2(NMe2)2, bonded to 3 H and C", "atoms_like_it_with_itself": 6, "bond_lengths_ang": {"H": [1.09, 1.09, 1.09], "C": [1.53]}, "height_over_the_clean_face's_outermost_heavy_atom_ang": 3.6, "binding_energy_eV": {"r²SCAN": 290.22, "HSE06": 290.26, "PBEsol": 290.21}, "shifts": [{"from": "free Mo(NtBu)2(NMe2)2's C bonded to 3 H and C", "eV": {"r²SCAN": 0.34, "HSE06": 0.34, "PBEsol": 0.29}, "initial-state_part_in_r²SCAN_eV": 0.85, "final-state_part_in_r²SCAN_eV": -0.51}], "in_r²SCAN": {"bader_charge_without_and_with_the_hole_e": [0.02, -1.09], "species'_gain_of_bader_electrons_with_the_hole": 0.07, "range_of_the_like_atoms'_initial-state_shifts_from_this_one_eV": [-0.24, 0.28], "correction_for_the_hole's_images_already_included_eV": 2.06}}, {"line": "Al 2p3/2", "atom": "Al9", "which_is": "surface Al bonded to 4 O, and to N of the species", "atoms_like_it_with_itself": 1, "bond_lengths_ang": {"O": [1.82, 1.88, 1.89, 1.99], "species N": [2.03]}, "height_over_the_clean_face's_outermost_heavy_atom_ang": -1.7, "binding_energy_eV": {"r²SCAN": 79.57, "HSE06": 79.55, "PBEsol": 79.28}, "shifts": [{"from": "the substrate's own line", "eV": {"r²SCAN": 0.37, "HSE06": 0.39, "PBEsol": 0.35}, "initial-state_part_in_r²SCAN_eV": 0.45, "final-state_part_in_r²SCAN_eV": -0.08}], "in_r²SCAN": {"bader_charge_without_and_with_the_hole_e": [2.5, 2.89], "correction_for_the_hole's_images_already_included_eV": 1.76}}], "agreement_of_the_functionals": {"shifts_whose_sign_they_agree_on": 8, "shifts_whose_sign_they_disagree_on": 0, "other_shifts_within_0.1_eV_of_zero_in_one_or_more": 1, "their_mean_span": "0.06 eV, or 10% of the shifts' mean size"}, "clean_face's_top_atoms'_binding_energies_in_r²SCAN_eV": ["Al bonded to 5 O, 1.4 Å deep: 79.40", "Al bonded to 5 O, 3.2 Å deep: 79.84", "Al bonded to 6 O, 2.8 Å deep: 79.67", "Al bonded to 4 O, 3.0 Å deep: 79.31"], "structure": {"about": "In Å, with z along the outward normal. The atoms with lines are numbered, and the rest of the species and the slab's nearest atoms follow.", "cell_ang": [[14.947, 0.0, 0.0], [-0.473, 14.837, 0.0], [0.0, 0.0, 27.0]], "atoms": ["Mo1 0.00 0.00 0.00", "N2 0.05 -1.99 -0.82", "C3 -0.93 -2.73 0.04", "N4 0.91 1.52 -0.78", "N5 -1.65 0.59 0.26", "C6 -2.63 1.07 1.23", "C7 1.58 -0.31 2.74", "C8 -1.95 1.36 2.57", "Al9 -0.36 -2.43 -2.76", "C 0.98 -1.41 3.62", "C 3.03 -0.66 2.40", "C 1.53 1.04 3.46", "N 0.82 -0.24 1.51", "H 1.03 -2.38 3.12", "H -0.07 -1.20 3.85", "H 1.53 -1.48 4.56", "H 3.48 0.14 1.80", "H 3.61 -0.76 3.32", "H 3.10 -1.59 1.84", "H 0.52 1.28 3.78", "H 1.89 1.83 2.81", "H 2.17 1.00 4.34", "C -3.23 2.38 0.69", "C -3.71 0.01 1.41", "H -2.45 3.13 0.54", "H -3.75 2.22 -0.26", "H -3.96 2.77 1.40", "H -1.49 0.45 2.96", "H -1.18 2.12 2.45", "H -2.69 1.72 3.29", "H -4.17 -0.28 0.47", "H -4.48 0.38 2.09", "H -3.28 -0.90 1.85", "C 0.30 2.84 -0.93", "C 2.35 1.61 -0.60", "H -0.73 2.74 -1.27", "H 0.32 3.39 0.02", "H 0.87 3.43 -1.66", "H 2.80 0.62 -0.60", "H 2.60 2.11 0.35", "H 2.79 2.19 -1.42", "C 1.41 -2.50 -0.52", "H 2.18 -1.85 -0.94", "H 1.57 -3.50 -0.94", "H 1.56 -2.56 0.56", "H -1.95 -2.46 -0.23", "H -0.76 -2.50 1.10", "H -0.81 -3.80 -0.11", "O -2.15 -2.21 -2.93", "H -2.68 0.50 -1.29", "O -0.46 -4.28 -2.42", "O 0.05 -0.70 -3.40", "O 1.48 -2.75 -3.47", "H 0.32 -4.72 -2.04", "H 4.79 -0.61 -1.05", "O -0.84 -3.47 -4.88", "O 1.73 2.37 -3.65", "O 1.73 -5.83 -1.56", "O -4.44 -2.15 -1.08", "H 3.31 4.54 -0.70", "H 2.33 3.67 -3.76", "O -3.33 0.28 -1.99", "H -6.11 1.13 -0.75", "H -2.39 4.48 -2.47", "O -6.03 1.60 -1.58", "Al 1.67 -1.11 -4.03", "O 2.84 5.26 -1.11", "Al 3.13 1.48 -4.08", "O -1.30 1.87 -3.87", "H -4.59 -3.10 -1.04", "O 4.91 -1.34 -1.66", "Al -4.81 1.06 -2.71"]}, "run_times": ["the ground state of a slab in VASP, in PBEsol and then r²SCAN and then HSE06, with its answer to a field (269 atoms): 7,418 s on 16 vCPUs (AMD EPYC).", "a core hole of a slab in VASP, in PBEsol and then r²SCAN and then HSE06, 9 runs (269 atoms): 2,854 to 5,478 s each on 16 vCPUs (AMD EPYC, Intel Xeon)."]}